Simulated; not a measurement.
{"formula": "Bi4O3(BO3)2", "space_group": "P2_1/c", "property": "relaxed structure and ground state", "method": {"name": "r²SCAN+D3", "program": "dft", "in_general": "The crystal is relaxed with density functional theory in a plane-wave PAW code, using r²SCAN+D3, with spin. That is r²SCAN, a meta-GGA functional, with the D3(BJ) correction for dispersion forces. DFT starts from a learned potential's guess (PET-MAD or PET-OMat) where that lies near the starting structure, and from the starting structure too where the guess goes far. A few collinear magnetic orders are tried wherever a moment survives, and the relaxation keeps the starting symmetry unless such an order lowers it. All this is at 0 K, for perfectly ordered crystals, without zero-point energy, spin–orbit coupling or a Hubbard U. D3 adds an attraction between pairs of atoms, whose strength goes by their elements and their numbers of neighbours. It is used with Becke–Johnson damping and without its three-body term. D4 has one, but its pair terms differ too, since they depend on charges and have other fitted numbers. In the binding between layers, chains or molecules, that difference outweighed the triples in about half of 38 crystals that we compared. For some elements the pairs' strength can change abruptly with the number of neighbours, which put steps of up to 75 meV per atom in the energies of their measured crystals as we scaled the cells. Such steps turned up with Cr, Mn, Fe, Co, Ni, Ge, Mo, Tc, Ru, Pd, In, Sn, W, Re, Tl and Pb, though seldom with some of them.", "caveats": ["Spin–orbit coupling, which is left out, may narrow this gap. In our tests on 266 insulators with bismuth, pooled over methods from PBE and r²SCAN to hybrids and G₀W₀, it took 0.45 eV off the gap in the median, and up to 1.7."]}, "structure": {"cell": {"a": 11.099, "b": 6.585, "c": 11.044, "beta": 90.96}, "sites": [["Bi", "4e", 0.0031, 0.0739, 0.1593], ["Bi", "4e", 0.1566, 0.5603, 0.0193], ["Bi", "4e", 0.306, 0.0457, 0.992], ["Bi", "4e", 0.491, 0.0178, 0.3463], ["B", "4e", 0.2509, 0.2337, 0.7662], ["B", "4e", 0.2753, 0.7456, 0.2455], ["O", "4e", 0.0002, 0.6017, 0.893], ["O", "4e", 0.1167, 0.6014, 0.5042], ["O", "4e", 0.1599, 0.6783, 0.221], ["O", "4e", 0.1767, 0.2294, 0.8664], ["O", "4e", 0.212, 0.1843, 0.1584], ["O", "4e", 0.3128, 0.7072, 0.861], ["O", "4e", 0.3528, 0.7394, 0.6484], ["O", "4e", 0.3639, 0.1547, 0.7831], ["O", "4e", 0.4216, 0.1561, 0.5142]], "relaxed_in": "r²SCAN+D3", "starting_structure": "a measured one from the Crystallography Open Database", "before_relaxation": {"space_group": "P2_1/c", "cell": {"a": 11.107, "b": 6.627, "c": 11.044, "beta": 91.04}, "sites": [["Bi", "4e", 0.0022, 0.0768, 0.1592], ["Bi", "4e", 0.157, 0.5622, 0.0187], ["Bi", "4e", 0.3053, 0.0476, 0.9915], ["Bi", "4e", 0.492, 0.0177, 0.3469], ["B", "4e", 0.2514, 0.2352, 0.7668], ["B", "4e", 0.2712, 0.742, 0.2476], ["O", "4e", 0.0024, 0.6053, 0.8942], ["O", "4e", 0.1194, 0.6055, 0.502], ["O", "4e", 0.16, 0.6795, 0.2197], ["O", "4e", 0.1788, 0.2291, 0.8674], ["O", "4e", 0.2108, 0.1861, 0.1593], ["O", "4e", 0.3112, 0.7092, 0.8597], ["O", "4e", 0.353, 0.7461, 0.6465], ["O", "4e", 0.3642, 0.1565, 0.7818], ["O", "4e", 0.4203, 0.1528, 0.5125]]}}, "values": {"volume_Å3_per_atom": 13.45, "density_g_per_cm3": 8.24, "formation_energy_eV_per_atom": -1.798, "band_gap_eV": 3.28, "least_direct_gap_eV": 3.28, "magnetic_order": "none"}, "measured": ["Measured at an unlisted temperature: a = 11.107 Å, b = 6.627 Å, c = 11.044 Å and β = 91.04° (Hyman and Perloff, Acta Crystallographica B, 1972; COD 2105402). The relaxed volume is 0.7% smaller. In the measured cell, the relaxed fractional coordinates put every atom within 0.06 Å of its measured place."], "notes_on_the_results": {"notes": ["Relaxed Bi₄O₃(BO₃)₂: space group P2_1/c, 60 atoms in the primitive cell, 13.45 Å³ per atom, 8.24 g/cm³", "Neighbours: Bi1 has 7 O (5 at 2.21 to 2.43 and 2 at 2.83 Å) [2 more O at 3.20 to 3.24 Å]. Bi2 has 8 O (4 at 2.22 to 2.36 and 4 at 2.67 to 2.97 Å) [1 more O at 3.27 Å]. Bi3 has 7 O at 2.31 to 2.66 Å. Bi4 has 6 O at 2.14 to 2.66 Å [1 more O at 3.14 Å]. B1 and B2 have 3 O at 1.37 to 1.39 Å. O1 has 4 Bi (3 at 2.21 to 2.27 and 1 at 2.83 Å). O2 has 4 Bi at 2.23 to 2.43 Å. O3 has 1 B at 1.38 Å and 2 Bi at 2.36 Å. O4 has 1 B at 1.39 Å and 3 Bi (1 at 2.32, 1 at 2.77 and 1 at 2.83 Å). O5 has 1 B at 1.37 Å and 3 Bi (1 at 2.31, 1 at 2.43 and 1 at 2.97 Å). O6, O7 and O8 have 1 B at 1.37 to 1.39 Å and 3 Bi at 2.36 to 2.90 Å. O9 has 3 Bi (1 at 2.14, 1 at 2.22 and 1 at 2.36 Å). The shortest Bi–B distance is 2.84 Å and Bi–Bi 3.41 Å.", "Formation energy: −1.798 eV per atom, from rhombohedral Bi (space group R-3m), α-rhombohedral B (space group R-3m) and O₂ molecules.", "Magnetism: no moments survive from a start with parallel spins.", "Band gap (r²SCAN+D3): 3.28 eV, direct, at Γ. Spin–orbit coupling, which is left out, may narrow this gap. In our tests on 266 insulators with bismuth, pooled over methods from PBE and r²SCAN to hybrids and G₀W₀, it took 0.45 eV off the gap in the median, and up to 1.7."]}, "run_times": {"this_calculation": ["The learned potential PET-MAD, first guess at the structure, which DFT may not use (60 atoms): 16 s on 4 vCPUs (AMD EPYC).", "r²SCAN+D3 single point, 2 runs (60 atoms): 19 s (12 k-points, spin-polarised) and 64 s (54 k-points) on 16 vCPUs.", "r²SCAN+D3 relaxation (60 atoms, 12 k-points, 9 steps): 25 s on 16 vCPUs (AMD EPYC).", "r²SCAN+D3 single point with band energies, 2 runs (60 atoms, 12 k-points): 10 s (bands at 5 k-points) and 43 s (bands at 58 k-points) on 16 vCPUs (AMD EPYC).", "s-dftd3, D3 dispersion energies at several volumes (60 atoms): 1 s on 4 vCPUs (AMD EPYC).", "Together these used 44 vCPU-minutes."]}}